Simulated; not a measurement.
{"title": "The residual resistivity of NbSi2 (C40) with vacancies on sites of Si, 12.2 for each 100 of all its sites, which is 18% of its Si sites", "composition, at.%": {"Nb": 38.0, "Si": 62.0}, "the perfect crystal": "NbSi2 (C40), P6_222 (180)", "series": ["The residual resistivity of NbSi2 (C40) with vacancies on sites of Si", "The residual resistivity of NbSi2 (C40) with defects, about 12 for each 100 of all the crystal's sites", "The residual resistivity of silicides with vacancies on sites of Si, about 12 for each 100 of all the crystal's sites"], "method": "The Kubo–Greenwood formula, summed by our own script on the levels and velocities of plane-wave PAW DFT in VASP 6.6.1, in r²SCAN, PBEsol and LDA, all on structures that PBEsol relaxed at 400 eV on 2×2×2 k-points. Each method has one self-consistent run on each cell, on 8 other inequivalent k-points, at 400 eV, with a Gaussian smearing of 0.1 eV and the PBE PAW datasets Si and Nb_pv. The runs have no spin, and no moments were tried. A periodic cell conducts perfectly by itself, so each one's conductivity, as a mean over directions, was summed with an added scattering rate η of 0.1 to 0.5 eV (a Lorentzian's half width), and fitted to 1/(ρ + aη) + cη. The result is the cells' mean ρ, and the extrapolation is our own. The atoms are at rest, so it leaves out phonons, as well as grain boundaries, surfaces, spin–orbit coupling and localisation beyond the cell.", "structures found by": "Three supercells of different shapes each had 63 Nb and 126 Si sites. In each, 23 random Si atoms were taken out. Each cell was shaken and relaxed on the learned potential PET-MAD, and PBEsol then relaxed its atoms and its cell. The disorder is frozen in, and wasn't annealed. We didn't calculate whether the crystal would hold so much, or would hold it in this form, so a real film may instead have other defects, clusters or a second phase.", "our tests": "We compared about 680 of our results with about 3 defects for each 100 sites, in PBEsol, with the dilute limit by another method and program, which they needn't match exactly. In hosts with ample carriers, about 530 defects with no spin gave a median of 0.99 times that limit, with four fifths between 0.78 and 1.22 times, and all between 0.3 and 2.5. Another 70 weak scatterers, whose limit is under 5 µΩ·cm, gave 0.8 to 2.3 times, and 34 that were run with spin 0.2 to 1.9. In semimetals and other hosts with few carriers, 46 gave 0.1 to 3.3 times. That leaves out the cases that we call unresolved and ten whose guests lay in another place, and no larger amount was compared. The functionals share these errors, so their spread is no bound on them.", "lab check": "This method narrowly passed its lab check on crystals. r²SCAN (or PBEsol, for three with moments) was off by a factor of 1.32 on average, where our limit for passing is 1.35, against the measured residual resistivities of 21 crystals with 2 to 26% of vacancies or solutes. It gave 0.6 to 1.3 times the measured value, but 3.5 times for one nitride whose perfect crystal is unstable. It put in the right order all ten pairs that differ only in amount, and whose measured values differ by over 20%. None had interstitials or exchanged atoms, and none was of NiAl, TiN, Ru, Mo, Rh or Ir.", "doubts": ["Some of these results are doubtful; see the notes after them."], "results": {"r²SCAN": {"the residual resistivity, in µΩ·cm": 202, "the same from each cell alone, µΩ·cm": [205, 221, 181], "the same from η of 0.2 to 0.6 eV, µΩ·cm": 202, "the same for the perfect crystal, which should give zero, µΩ·cm": 6.4, "states at the Fermi level, per eV and atom": 0.43, "the perfect crystal's states there": 0.37}, "PBEsol": {"the residual resistivity, in µΩ·cm": 193, "the same from each cell alone, µΩ·cm": [195, 208, 178], "the same from η of 0.2 to 0.6 eV, µΩ·cm": 194, "the same for the perfect crystal, which should give zero, µΩ·cm": 7.4, "states at the Fermi level, per eV and atom": 0.48, "the perfect crystal's states there": 0.4}, "LDA": {"the residual resistivity, in µΩ·cm": 193, "the same from each cell alone, µΩ·cm": [194, 207, 178], "the same from η of 0.2 to 0.6 eV, µΩ·cm": 193, "the same for the perfect crystal, which should give zero, µΩ·cm": 7.4, "states at the Fermi level, per eV and atom": 0.48, "the perfect crystal's states there": 0.4}}, "the methods' range, as % of their mean": 5, "the resistivity over the number of defects for each 100 of all the sites, µΩ·cm": {"r²SCAN": 17, "PBEsol": 16, "LDA": 16}, "each element's rough share of the states at the Fermi level within the atoms' spheres, in r²SCAN, %": {"Nb": 86, "Si": 14}, "the relaxed cells, in PBEsol": {"density, g/cm³": 5.53, "the perfect crystal's density, g/cm³": 5.71, "swelling over the perfect crystal with as many sites, % by volume (unsure by 0.5 points or more)": -3.8, "the largest principal strain of any cell against the perfect crystal, at equal volumes, % (unsure by up to 2 points)": 2.1, "rms move of the atoms from their sites, Å": 0.32, "shortest and typical distance from an atom of the first element to the nearest of the second, Å": {"Nb–Nb": [2.74, 3.13], "Nb–Si": [2.42, 2.57], "Si–Si": [2.38, 2.52]}}, "the first cell": {"vectors, Å": [[-11.832, 4.057, 0.054], [2.402, 3.987, -13.074], [-7.076, -12.191, -6.586]], "atoms, Å": [["Si", -13.01, -0.79, -14.16], ["Si", -13.01, -4.84, -5.54], ["Si", -7.04, -5.59, -9.8], ["Si", -10.83, -4.79, -7.71], ["Si", -8.19, -5.0, -11.88], ["Si", -9.45, -6.78, -9.79], ["Si", -5.89, -7.65, -7.8], ["Si", -4.66, -1.36, -16.31], ["Si", -8.32, -0.75, -14.14], ["Si", -8.25, -4.7, -5.44], ["Si", -7.09, -2.79, -16.44], ["Si", -3.5, -3.34, -14.18], ["Si", -8.34, -7.49, -5.44], ["Si", -9.45, -1.41, -9.86], ["Si", -10.61, -0.73, -11.93], ["Si", -11.9, -2.92, -9.82], ["Si", -8.25, -3.43, -7.67], ["Si", -10.72, -3.57, -12.04], ["Si", -9.45, -1.23, -3.33], ["Si", -10.68, 3.35, -14.11], ["Si", -10.73, -0.7, -5.47], ["Si", -11.84, -2.75, -3.29], ["Si", -5.79, 0.61, -14.18], ["Si", -10.76, -3.48, -5.45], ["Si", -14.29, -1.58, -9.91], ["Si", -5.98, -4.75, -7.68], ["Si", -3.49, -4.8, -12.02], ["Si", -13.06, -3.43, -7.67], ["Si", -15.26, -3.66, -12.06], ["Si", -14.2, -1.29, -3.25], ["Si", -3.52, -4.74, -5.57], ["Si", -2.32, -2.8, -16.36], ["Si", -10.54, 0.57, -14.19], ["Si", -15.46, -3.47, -5.46], ["Si", -8.37, -0.59, -7.76], ["Si", -5.82, -0.7, -12.11], ["Si", -7.06, -2.84, -9.85], ["Si", -3.56, -3.38, -7.68], ["Si", -5.97, -3.52, -12.03], ["Si", -4.79, -1.24, -3.32], ["Si", -5.91, 3.47, -14.2], ["Si", -5.94, -0.51, -5.52], ["Si", -7.1, -2.74, -3.28], ["Si", -1.18, 0.62, -14.19], ["Si", -5.99, -3.39, -5.51], ["Si", -7.22, 2.56, -9.78], ["Si", -10.61, 3.35, -7.54], ["Si", -8.24, 3.33, -11.95], ["Si", -5.83, 0.72, -7.71], ["Si", -8.29, 0.57, -12.0], ["Si", -7.15, 3.14, -3.45], ["Si", -9.49, 1.53, -3.11], ["Si", -5.87, 0.69, -1.14], ["Si", -11.73, 2.63, -9.74], ["Si", -3.6, -0.62, -7.65], ["Si", -1.14, -0.73, -12.0], ["Si", -2.37, -2.79, -9.77], ["Si", -10.61, 0.64, -7.54], ["Si", -13.07, 0.55, -11.93], ["Si", -11.77, 2.85, -3.15], ["Si", -1.1, -0.67, -5.39], ["Si", -2.38, -2.7, -3.28], ["Si", -8.2, 4.79, -14.11], ["Si", -13.05, 0.63, -5.39], ["Si", -2.32, 2.72, -9.79], ["Si", -3.46, 3.43, -12.01], ["Si", -4.68, 1.27, -9.82], ["Si", -1.08, 0.62, -7.58], ["Si", -3.59, 0.58, -11.95], ["Si", -12.91, -8.86, -7.91], ["Si", -4.75, 1.27, -3.3], ["Si", -1.27, 0.61, -0.98], ["Si", -3.55, 0.72, -5.47], ["Si", -11.73, -5.45, -16.26], ["Si", -15.21, -4.95, -14.06], ["Si", -13.02, -4.82, -18.32], ["Si", -7.13, 5.36, -9.7], ["Si", -10.46, -7.5, -14.32], ["Si", -5.98, 4.72, -11.97], ["Si", -15.5, -4.84, -7.59], ["Si", -12.94, -4.95, -12.05], ["Si", -11.94, -5.59, -9.87], ["Si", -10.66, -7.52, -7.71], ["Si", -8.27, -8.84, -14.2], ["Si", 1.22, 3.28, -12.0], ["Si", 0.08, 1.29, -9.79], ["Si", -8.27, 4.67, -7.57], ["Si", -10.68, 4.65, -11.91], ["Si", -8.28, -8.85, -7.55], ["Si", -5.66, -8.97, -11.76], ["Si", -7.12, -10.89, -9.7], ["Si", -10.65, 4.67, -5.3], ["Si", -14.12, -1.38, -16.29], ["Si", -5.88, -4.83, -14.13], ["Si", -5.85, -8.82, -5.45], ["Si", -4.68, -6.89, -16.26], ["Si", -15.35, -3.54, -18.19], ["Si", -7.12, -5.35, -16.26], ["Si", -10.55, -4.78, -14.16], ["Si", -8.25, -4.79, -18.56], ["Si", -9.36, -6.86, -16.44], ["Si", -5.83, -7.6, -14.16], ["Si", -1.2, 4.64, -12.05], ["Nb", -15.36, -6.16, -5.38], ["Nb", -10.61, -2.09, -14.17], ["Nb", -9.44, -4.04, -16.33], ["Nb", -10.64, -6.31, -12.04], ["Nb", -8.34, -6.1, -7.6], ["Nb", -7.35, -8.28, -9.86], ["Nb", -10.68, -6.14, -5.52], ["Nb", -6.01, -2.14, -14.22], ["Nb", -4.69, -4.15, -16.34], ["Nb", -12.97, -2.2, -12.05], ["Nb", -10.68, -2.1, -7.67], ["Nb", -9.48, -4.14, -9.82], ["Nb", -13.07, -2.08, -5.46], ["Nb", -8.22, 2.0, -14.19], ["Nb", -9.47, -4.03, -3.27], ["Nb", -5.8, -6.28, -11.95], ["Nb", -3.63, -6.19, -7.73], ["Nb", -14.26, -4.34, -9.81], ["Nb", -5.93, -6.14, -5.52], ["Nb", -12.95, 1.95, -14.12], ["Nb", -11.8, -0.13, -16.36], ["Nb", -8.29, -2.19, -12.03], ["Nb", -5.93, -1.99, -7.67], ["Nb", -4.72, -4.15, -9.86], ["Nb", -8.29, -1.99, -5.52], ["Nb", -3.51, 2.01, -14.18], ["Nb", -4.73, -4.04, -3.37], ["Nb", -10.63, 1.91, -11.95], ["Nb", -8.19, 2.02, -7.37], ["Nb", -7.0, -0.15, -9.89], ["Nb", -10.59, 2.02, -5.35], ["Nb", -8.26, 2.32, -1.03], ["Nb", -7.19, 0.2, -3.4], ["Nb", -3.57, -2.08, -11.93], ["Nb", -1.16, -2.03, -7.61], ["Nb", -11.93, -0.16, -9.72], ["Nb", -3.57, -2.01, -5.48], ["Nb", 1.2, 1.93, -14.18], ["Nb", -11.83, 0.05, -3.21], ["Nb", -5.89, 2.04, -12.0], ["Nb", -3.57, 2.1, -7.61], ["Nb", -2.28, -0.04, -9.78], ["Nb", -5.8, 2.24, -5.52], ["Nb", -10.6, -10.16, -7.72], ["Nb", -2.38, 0.07, -3.26], ["Nb", -8.29, 6.07, -11.89], ["Nb", -12.86, -6.53, -14.11], ["Nb", -4.71, 4.02, -9.83], ["Nb", -15.19, -6.54, -11.82], ["Nb", -13.18, -6.26, -7.73], ["Nb", -11.56, -8.3, -10.04], ["Nb", -1.19, 1.97, -11.97], ["Nb", -10.59, 6.04, -7.49], ["Nb", -9.44, 4.02, -9.75], ["Nb", -1.11, 2.04, -5.41], ["Nb", -17.68, -6.33, -7.41], ["Nb", -9.5, 4.28, -3.0], ["Nb", -5.9, -6.17, -18.44], ["Nb", -3.52, -6.15, -14.16], ["Nb", -13.89, -4.01, -16.06], ["Nb", -10.62, -6.04, -18.57], ["Nb", -8.22, -6.22, -14.14], ["Nb", -7.05, -8.17, -16.39]]}, "notes_on_the_results": {"doubts": ["In the relaxation up to 14 of a cell's atoms on sites moved by over 0.6 Å, so many of its defects may have changed their form, and the name says only how they began.", "A relaxation stopped early, with forces of up to 0.13 eV/Å and pressures of up to 0.2 GPa."]}, "run_times": ["relaxations with the learned potential PET-MAD, and not DFT, 4 runs (166 to 189 atoms): 27 to 76 s each on 4 vCPUs (AMD EPYC, Intel Xeon).", "PBEsol relaxation, in VASP, 11 runs (166 to 189 atoms): 319 to 4,773 s each on 32 vCPUs (AMD EPYC).", "r²SCAN single point with optical matrix elements, in VASP, 6 runs (166 to 189 atoms): 1,211 to 3,733 s each on 32 vCPUs (AMD EPYC, Intel Xeon).", "PBEsol single point with optical matrix elements, in VASP, 6 runs (166 to 189 atoms): 1,064 to 1,901 s each on 32 vCPUs (AMD EPYC).", "LDA single point with optical matrix elements, in VASP, 6 runs (166 to 189 atoms): 868 to 2,246 s each on 32 vCPUs (AMD EPYC)."]}